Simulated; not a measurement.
{"formula": "Cu6InAl", "space_group": "Pmm2", "property": "plasma frequency and Fermi velocity", "method": {"name": "r²SCAN", "program": "The DFT code and BoltzTraP2 26.3.1", "known_error": "In our tests on 28 metals, its plasma frequencies missed the measured ones by 13% in the median and were mostly too high, most of all in the magnets Fe and FeSn, at 1.7 and 2.6 times the measured."}, "notes": ["BoltzTraP2 interpolated the bands from 784 irreducible k-points. The sums over the Fermi surface are at 300 K, without spin–orbit coupling. The plasma frequency is Drude's, unscreened. All electrons are taken to have one mean free path λ, which isn't calculated. Correlations that make electrons heavier are left out."], "values": {"plasma_frequency_eV": 8.02, "rms_fermi_velocity_1e5_m_per_s": 10.1, "resistivity_times_mean_free_path_1e-16_ohm_m2": 8.07, "lowest_plasma_frequency_eV": 7.44, "highest_plasma_frequency_eV": 8.71, "resistivity_times_mean_free_path_along_best_axis_1e-16_ohm_m2": 7.26, "resistivity_times_mean_free_path_along_worst_axis_1e-16_ohm_m2": 8.88}, "structure": {"cell": {"a": 4.258, "b": 5.348, "c": 4.55}, "sites": [["Cu", "1a", 0, 0, 0], ["Cu", "1d", 0.5, 0.5, 0.3672], ["Cu", "2g", 0, 0.236, 0.5007], ["Cu", "2h", 0.5, 0.2352, 0.8291], ["In", "1b", 0, 0.5, 1], ["Al", "1c", 0.5, 0, 0.3315]], "relaxed_in": "r²SCAN", "starting_structure": "a calculated one from the Alexandria database"}, "ground_state": {"method": "r²SCAN", "program": "dft", "energy_above_hull_meV_per_atom": 29, "magnetic_order": "none"}, "notes_on_the_results": {"notes": ["The plasma frequency is 8.71 eV along a, 7.87 along c and 7.44 along b, with a root mean square of 8.02. On their own k-mesh, these sums have 0.31 states per eV and atom at the Fermi level.", "The resistivity times λ is 7.26 × 10⁻¹⁶ Ω m² along a, 8.23 along c and 8.88 along b, with a harmonic mean of 8.07."]}, "run_times": {"this_property": ["r²SCAN single point with band energies (8 atoms, 420 k-points, bands at 128 k-points): 25 s on 4 vCPUs (AMD EPYC).", "r²SCAN single point with band energies, 4 runs (8 atoms, 420 k-points): from 13 s (bands at 330 k-points) to 19 s (bands at 320 k-points) on 16 vCPUs (AMD EPYC), summing to 69 s.", "BoltzTraP2, band interpolation and Boltzmann transport, 3 runs (8 atoms, 6 bands): from 12 s (128 irreducible k-points) to 14 s (784 irreducible k-points) on 4 vCPUs (AMD EPYC), summing to 38 s.", "Together these used 23 vCPU-minutes."]}}